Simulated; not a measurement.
{"formula": "Y3Mg3RhCu2", "space_group": "P-62m", "property": "electric field gradients and quadrupole couplings", "method": {"name": "r²SCAN", "program": "dft", "known_error": "In our tests on 74 crystals, 83 quadrupole couplings of various elements lay typically 10% from the measured ones, and within 25% four times in five, though small ones can be far off."}, "notes": ["The gradients are for atoms at rest. Vzz is the tensor's principal value of largest size. A coupling is the size of eQVzz/h, for the isotope's tabulated quadrupole moment Q (Stone, IAEA, INDC(NDS)-0833, 2021)."], "caution": "Some of these results are doubtful; see the notes after them.", "values": {"sites": {"Y": {"Vzz_1e21_V_per_m2": -1.2, "asymmetry": 0.89}, "Mg": {"Vzz_1e21_V_per_m2": 0.85, "asymmetry": 0.3, "isotope": "25Mg", "quadrupole_coupling_size_MHz": 4.08, "highest_NQR_line_MHz": 1.2}, "Rh": {"Vzz_1e21_V_per_m2": 1.99, "asymmetry": 0.0}, "Cu": {"Vzz_1e21_V_per_m2": 1.07, "asymmetry": 0.0, "Vzz_axis": "along c", "isotope": "63Cu", "quadrupole_coupling_size_MHz": 5.7, "highest_NQR_line_MHz": 2.85}}}, "structure": {"cell": {"a": 7.292, "c": 4.151}, "sites": [["Y", "3f", 0.4077, 0, 0], ["Mg", "3g", 0.7595, 0, 0.5], ["Rh", "1a", 0, 0, 0], ["Cu", "2d", "1/3", "2/3", 0.5]], "relaxed_in": "r²SCAN", "starting_structure": "a calculated one from the Open Quantum Materials Database"}, "ground_state": {"method": "r²SCAN", "program": "dft", "energy_above_hull_meV_per_atom": 32, "magnetic_order": "none"}, "notes_on_the_results": {"notes": ["By Löwdin's projections, Cu's d orbitals hold 9.74 electrons, and dxy + dx²−y² − (dxz + dyz)/2 − dz² is +0.02, with z along the axis of Vzz. These counts move charge from anions to cations, so they compare only between sites with like neighbours, and to about 0.03 electron. A positive imbalance makes Vzz more positive, but uneven p orbitals, which aren't counted, often outweigh it.", "At Y, Mg and Rh, a coarser mesh of k-points may change the gradient by up to a quarter, or by 0.04 × 10²¹ V/m² where it is small.", "Where the asymmetry is near 1, Vzz's sign and axis say little."]}, "run_times": {"this_property": ["r²SCAN single point with electric field gradients (9 atoms, 2,420 k-points): 21 s on 16 vCPUs (AMD EPYC).", "r²SCAN single point with electric field gradients (9 atoms, 1,215 k-points): 34 s on 4 vCPUs (AMD EPYC).", "r²SCAN single point (9 atoms, 588 k-points): 35 s on 4 vCPUs (AMD EPYC).", "Together these used 10 vCPU-minutes."]}}